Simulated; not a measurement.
{"formula": "V12RuSi3", "space_group": "Pmmm", "property": "orbital make-up of the electronic states", "method": {"name": "r²SCAN, with Löwdin's projections of the states", "program": "our DFT code", "known_error": "In our tests on 61 crystals, our DFT code and VASP agreed within 0.05 eV on a centre and 1 point on a share nine times in ten, but another choice of orbitals often changes a share by 10 to 60% of itself, and typically moves a centre by 0.1 eV, or by 0.3 for an early metal's d and 0.7 for a metal's p."}, "notes": ["Our DFT code projects the states on free atoms' orbitals, made orthogonal by Löwdin's method, and our own script averages over energy, so counts and shares are approximate.", "A shell's centre is the mean energy of the middle 80% of its filled states, over all its element's atoms, and its marks are the means around their 10% and 90% points. Its count includes its share of the bonds, so a formally empty shell has one too.", "Energies are from the Fermi level, and states are counted down to −12 eV, or −17 for V 3d and Si 3p. A shell may have gaps between its marks, so its centre is a mean and needn't be a level. Weight in a distant band can pull a mark far out, and the centre too.", "Densities of states are of both spins, and are converged to about 5%, except beside narrow peaks and in dips. Those at the Fermi level are averaged over about 0.1 eV, so beside a steep edge they take in its tail.", "The rest of the states lies in shells that aren't named, such as most elements' outer s, or in no orbital, as between the atoms. Most metals' empty p shells aren't projected on, so their neighbours' counts and shares take in part of that weight."], "structure": {"cell": {"a": 4.693, "b": 4.69, "c": 9.385}, "sites": [["V", "2m", 0, 0.2492, 0], ["V", "2n", 0, 0.2465, 0.5], ["V", "2s", 0.5, 0, 0.121], ["V", "2s", 0.5, 0, 0.3706], ["V", "4x", 0.2504, 0.5, 0.2513], ["Ru", "1f", 0.5, 0.5, 0], ["Si", "1h", 0.5, 0.5, 0.5], ["Si", "2q", 0, 0, 0.252]], "relaxed_in": "r²SCAN", "starting_structure": "a calculated one from the Alexandria database"}, "values": {"filled_shells": {"V 3d": {"electrons_per_atom": 4.0, "centre_eV": -1.67, "lower_mark_eV": -3.9, "upper_mark_eV": -0.3}, "Ru 4d": {"electrons_per_atom": 7.3, "centre_eV": -3.25, "lower_mark_eV": -4.3, "upper_mark_eV": -1.4}, "Si 3p": {"electrons_per_atom": 3.2, "centre_eV": -3.66, "lower_mark_eV": -5.3, "upper_mark_eV": -1.6}}, "states_at_the_fermi_level_per_eV_per_atom": 0.87, "mean_states_per_eV_per_atom_in_ranges_from_the_fermi_level": {"−1.5 to 0 eV": 1.17, "−0.3 to 0 eV": 1.08, "0 to 0.3 eV": 0.81, "0 to 1.5 eV": 0.73}, "shares_at_the_fermi_level_percent": {"V 3d": 85, "Si 3p": 3, "Ru 4d": 2, "the rest": 10}, "states_at_the_fermi_level_per_eV_per_atom_of_its_element": {"V 3d": 0.99, "Ru 4d": 0.34, "Si 3p": 0.12}}, "ground_state": {"method": "r²SCAN", "program": "our DFT code", "energy_above_hull_meV_per_atom": 11, "magnetic_order": "none"}, "notes_on_the_results": {"notes": ["Within 1.5 eV of the Fermi level the density of states, per eV and atom and averaged over about 0.1 eV, is highest (1.39) at −1.05 eV. It stays above half of that from −2.23 to +0.28 eV, which reaches beyond those 1.5 eV. Within 1.5 eV of the Fermi level it is lowest (0.61) at +0.95 eV."]}, "run_times": {"this_property": ["Our DFT code, r²SCAN single point with density of states (16 atoms, 256 k-points, 1,372-point k-mesh for the density of states): 30 s on 16 vCPUs (AMD EPYC)."]}}